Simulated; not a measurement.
{"property": "XPS core-level shifts at a defect", "host": "rock-salt MgO", "formula": "MgO", "space_group": "Fm-3m", "defect": "Ti on a site of Mg next to an interstitial H", "symbol": "Ti_Mg–H_i(+1)", "charge": 1, "series": ["Core-level shifts of Ti in rock-salt MgO", "Core-level shifts of the host's atoms around a guest on a site of Mg next to an interstitial H in rock-salt MgO"], "method": "Every value is calculated by DFT, and not measured, in the plane-wave PAW program VASP 6.6.1. The cell has 160 sites, on a lattice from r²SCAN in our DFT code, with one mean-value k-point, a cutoff of 410 eV and the PAW files H, Mg_GW, O and Ti_sv. The start is the lowest state of this charge in an earlier search of many sites, shapes and spins, in r²SCAN and HSE06. Its relaxation is in the meta-GGA r²SCAN, as a closed shell. That state's bonds, charges and core levels are used to choose at most three atoms, within 5.5 Å of the defect. On that structure, r²SCAN, the screened hybrid HSE06 and the GGA PBEsol give each one's binding energy as the difference of two total energies (ΔSCF), without and with a whole core hole. Its electron leaves the cell, the valence electrons relax, and the atoms and the other core electrons are held. The hole has no spin, and there is no spin–orbit coupling. Such an energy holds a constant of the PAW file, so only its shift is given, from a reference in the same supercell. Our own code aligns each cell with the perfect one by its far atoms' core levels, and takes out the potential of a charged defect's images, as Kumagai and Oba's point charges (Phys. Rev. B 89, 195205) in the crystal's calculated static permittivity. Bader charges are from critic2, with the smooth valence density summed in the whole density's basins, so they can differ from all-electron ones. The warm-ups start from neutral atoms' density, which in a charged cell draws a harmless warning from VASP's mixer (BRMIX).", "definitions": "A positive shift is to a higher binding energy. It's that between two peaks of one sample, with one Fermi level, in the limit of few defects. A defect that moves the Fermi level also moves all the peaks together, which isn't counted. A charged defect's own potential is counted, with no screening by free carriers or by a nearby defect of the other sign. The initial-state part is from the Kohn–Sham core level in the ground state, and the screening part is the rest, which is negative where the electrons screen the hole better than at the reference. The final state is the one that an SCF with a closed shell reached, and there are no satellites, widths or intensities. Few atoms lie beside a dilute defect, so a shift doesn't show that its peak could be seen. A small v is a vacancy.", "lab_check": "This method missed its lab check, whose mark was a mean miss of 25%. On 36 shifts of a host's atom with one or two known bonds changed, r²SCAN's mean miss was 0.63 eV, or 56% of the measured shifts' mean size (59% in HSE06 and 52% in PBEsol). Of the 34 that were measured at 0.3 eV or more, it gave 33 the right sign and 1 almost no shift, but it gave the smaller shift of Si–H in silicon the wrong sign. All are lines of O, C, Si, Ge or As, so no metal's line was checked, and none was measured at a lone defect in a bulk crystal. They are of the same bond at a surface, at an interface or in a film, where its strain, screening and charge differ. Our shift was too large in 13 of the 14 where our defect was charged (mostly O–H), and too small in 15 of the 22 where it was neutral. On 6 shifts between two forms of a guest, mostly in heavily doped or implanted samples, r²SCAN's mean miss was 2.55 eV (89%), with every sign right. Most of that miss is from two shifts in SiO₂ between forms of opposite charge, which it made about 2.5 times too large.", "known_error": "In our tests in r²SCAN, a cell about twice as large moved 35 shifts at 16 charged defects by a mean 0.02 eV (1.5% of their mean size) and at most 0.08, and 12 shifts at 6 neutral ones by a mean 0.04 eV (6%) and at most 0.15, at a deep defect in silicon. A cutoff of 600 eV with harder PAW files for the light elements moved 20 shifts by a mean 0.01 eV (0.7%). Like atoms' core levels in the perfect cells differ by up to 0.04 eV, and mostly by under 0.01, so a shift of under 0.1 eV means little. Searching 61 defects again, with three times the random moves, found a lower state at 7 of their 183 stable charges (4%).", "notes": ["H has no core level.", "In our test on one pair of gas molecules, the frozen core of this PAW file for Mg made the Mg 2p shift 13% larger than all-electron ΔSCF's in PySCF."], "lines": [{"line": "Ti 2p", "atom": "Ti2", "which": "the defect's own Ti", "neighbours_in_r²SCAN": "1 H at 1.56 Å and 6 O at 2.08 to 2.10 Å", "Bader_charge_in_r²SCAN_e": 2.06, "against": "the line of Ti_Mg(+2) in the same crystal", "shift_eV": {"r²SCAN": -1.91, "HSE06": -2.35, "PBEsol": -1.77}, "agreement_between_methods": "The three methods agree on the sign. They span 0.58 eV, or 29% of their mean size.", "parts_in_r²SCAN_eV": {"initial_state": -1.88, "screening": -0.03}, "alignment_and_images_included_in_r²SCAN_eV": -0.35, "reference_sites_in_r²SCAN": [{"neighbours": "6 O at 1.99 Å", "Bader_charge_e": 2.27}]}, {"line": "O 1s", "atom": "O10", "which": "the O whose bonds the defect changes most, or one of several such, which is on or near a site of its own, 2.1 Å from the nearest part of the defect", "neighbours_in_r²SCAN": "1 Ti at 2.10 Å and 5 Mg at 2.13 to 2.21 Å", "Bader_charge_in_r²SCAN_e": -1.57, "against": "the line of O in the perfect crystal", "shift_eV": {"r²SCAN": 0.62, "HSE06": 0.65, "PBEsol": 0.6}, "agreement_between_methods": "The three methods agree on the sign. They span 0.05 eV, or 8% of their mean size.", "parts_in_r²SCAN_eV": {"initial_state": 0.99, "screening": -0.37}, "alignment_and_images_included_in_r²SCAN_eV": 0.42, "reference_sites_in_r²SCAN": [{"neighbours": "6 Mg at 2.10 Å", "Bader_charge_e": -1.67}]}, {"line": "Mg 2p", "atom": "Mg4", "which": "the Mg whose bonds the defect changes most, or one of several such, which is on or near a site of its own, 1.9 Å from the nearest part of the defect", "neighbours_in_r²SCAN": "1 H at 1.92 Å and 6 O at 2.05 to 2.26 Å", "Bader_charge_in_r²SCAN_e": 1.67, "against": "the line of Mg in the perfect crystal", "shift_eV": {"r²SCAN": 0.71, "HSE06": 0.74, "PBEsol": 0.66}, "agreement_between_methods": "The three methods agree on the sign. They span 0.08 eV, or 11% of their mean size.", "parts_in_r²SCAN_eV": {"initial_state": 0.76, "screening": -0.05}, "alignment_and_images_included_in_r²SCAN_eV": 0.43, "reference_sites_in_r²SCAN": [{"neighbours": "6 O at 2.10 Å", "Bader_charge_e": 1.67}]}], "structure_in_r²SCAN": {"shape": "One H lies between the sites, with 1 Ti at 1.56 Å, 3 Mg at 1.92 Å and 4 O at 1.94 to 2.01 Å. One Ti lies on a 6-fold site of Mg, with 1 H at 1.56 Å and 6 O at 2.08 to 2.10 Å. Those two atoms are 1.56 Å apart.", "largest_force_eV_per_Å": 0.03, "nearest_and_most_shifted_atoms": {"columns": "atom, x, y and z (Å from the defect's middle), Bader charge (e), and initial-state shift (eV; Mg 2p, O 1s and Ti 2p) from its own site in the perfect crystal, or for one of the defect's own atoms from its reference", "rows": ["H1 -0.451 -0.451 0.451 -0.38 –", "Ti2 0.451 0.451 -0.451 +2.06 -1.88", "Mg3 -1.614 -1.614 -0.540 +1.67 +0.76", "Mg4 -1.614 0.540 1.615 +1.67 +0.76", "Mg5 0.539 -1.614 1.617 +1.67 +0.76", "O6 0.645 -1.615 -0.645 -1.53 +0.94", "O7 0.645 0.645 1.616 -1.53 +0.94", "O8 -1.615 0.645 -0.645 -1.53 +0.94", "O9 -1.609 -1.610 1.611 -1.63 +0.44", "O10 0.509 0.508 -2.545 -1.57 +0.99", "O11 0.509 2.545 -0.507 -1.57 +0.99", "O12 2.545 0.509 -0.507 -1.57 +0.99", "Mg13 2.679 -1.612 -0.542 +1.67 +0.30", "Mg14 -1.613 0.544 -2.680 +1.67 +0.30", "Mg15 0.544 2.679 1.614 +1.67 +0.30", "Mg16 -1.614 2.679 -0.543 +1.67 +0.30"]}, "references": {"Ti_Mg(+2)": "One Ti lies on a 6-fold site of Mg, with 6 O at 1.99 Å."}, "primitive_cell_Å": ["2.1019 -2.1019 0.0000", "-2.1019 0.0000 -2.1019", "2.1019 2.1019 0.0000"], "supercell_matrix": [[1, 4, 5], [-1, -2, 3], [3, -2, -1]], "nearest_image_Å": 12.6}, "run_times": ["r²SCAN relaxation in VASP, with core levels and a triplet's single point, 2 runs (160 to 161 atoms): 420 to 473 s each on 16 vCPUs (AMD EPYC).", "r²SCAN relaxation of the perfect cell in VASP, with core levels and Bader charges (160 atoms): 262 s on 16 vCPUs (AMD EPYC).", "r²SCAN single point in VASP, and its Bader charges in critic2, 3 runs (160 to 161 atoms): 169 to 300 s each on 16 vCPUs (AMD EPYC).", "r²SCAN single points without a core hole and with each, in VASP, from a semilocal warm-up, 4 runs (160 to 161 atoms): 244 to 971 s each on 16 vCPUs (AMD EPYC).", "HSE06 single point without a core hole, in VASP, from a semilocal warm-up, 3 runs (160 to 161 atoms): 462 to 605 s each on 16 vCPUs (AMD EPYC, Intel Xeon).", "HSE06 single point with a core hole, in VASP, from a semilocal warm-up, 6 runs (160 to 161 atoms): 546 to 5,851 s each on 16 vCPUs (AMD EPYC, Intel Xeon).", "PBEsol single points without a core hole and with each, in VASP, from a semilocal warm-up, 4 runs (160 to 161 atoms): 115 to 437 s each on 16 vCPUs (AMD EPYC, Intel Xeon).", "PBEsol single point without a core hole, in VASP, from a semilocal warm-up (160 atoms): 59 s on 16 vCPUs (AMD EPYC)."]}